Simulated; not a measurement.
{"formula": "Cs2CeI2Br4", "space_group": "I4/mmm", "property": "band gap", "method": {"name": "HSE06, without phonons or spin–orbit coupling, but for the values that name the coupling", "program": "dft", "known_error": "In our three tests on gaps that end in an empty f level, HSE06 without spin–orbit coupling lay 0 to 1.1 eV above the measured optical gap."}, "notes": ["The change that spin–orbit coupling makes to the gap is from HSE06 made self-consistent with it.", "Coordinates of k are in the reciprocal axes of the conventional cell.", "The remaining notes are on the crystal's structure and ground state.", "r²SCAN leaves the 4f electron of trivalent Ce at the Fermi level, which can make an insulator a metal. A partly filled 4f shell has several states in r²SCAN, and a calculation can end in one that is up to 0.1 eV per atom above the lowest."], "caution": "The crystal's structure or ground state is in some doubt; see the notes after the results.", "structure": {"cell": {"a": 7.985, "c": 11.313}, "sites": [["Cs", "4d", 0, 0.5, 0.25], ["Ce", "2a", 0, 0, 0], ["I", "4e", 0, 0, 0.2661], ["Br", "8h", 0.2455, 0.2455, 0]], "relaxed_in": "r²SCAN+rVV10", "starting_structure": "a calculated one from the Alexandria database"}, "values": {"band_gap_eV": 2.08, "gap_type": "indirect", "valence_top_at": "Γ", "conduction_bottom_at": "zone-boundary point k = (0.5, 0, 0.5)", "least_direct_gap_eV": 2.21, "least_direct_gap_at": "zone-boundary point k = (0.5, 0.5, 0)", "band_gap_with_spin_orbit_eV": 1.73, "least_direct_gap_with_spin_orbit_eV": 1.92}, "ground_state": {"method": "r²SCAN+rVV10", "program": "dft", "energy_above_hull_meV_per_atom": 16, "band_gap_eV": 1.08, "band_gap_with_spin_orbit_eV": 0.86, "magnetic_order": "none"}, "notes_on_the_results": {"notes": ["The remaining notes are on the crystal's structure and ground state.", "Its Ce comes out tetravalent, with no moment, which is doubtful in a compound without N, O, F or Cl: in our tests Ce was trivalent in all 30 such compounds that had a gap and a measured structure, though most of their formulas ask for that. So the real crystal, if it exists, may have moments on Ce, and then a narrower gap or none, whatever the method's usual error."]}, "run_times": {"this_property": ["HSE06 single point with band energies, 2 runs (9 atoms): 45 s (16 k-points, bands at 1 k-point) and 2.3 min (75 k-points, bands at 4 k-points) on 16 vCPUs (AMD EPYC).", "HSE06+SOC single point with band energies (9 atoms, 16 k-points, bands at 1 k-point): 2.2 min on 16 vCPUs (AMD EPYC).", "Together these used 83 vCPU-minutes."]}}